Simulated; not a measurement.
{"formula": "MnCo2Ga8", "space_group": "Cmmm", "property": "magnetic ground state among collinear orders", "method": {"name": "r²SCAN", "program": "dft", "known_error": "On metals of V to Ni other than oxides and halides in our tests, it told rightly whether a magnet has a net moment or is an antiferromagnet in 82 of 96, made strong magnets' net moments 14% too large on average, and gave moments to 13 of 22 that have no magnetic order. Its competing phases and elements may have used any of our builds. Put on one zero, their energies agreed within 0.13 meV per atom in nine of ten, but about one magnetic run in fifty ended in another state."}, "notes": ["The moments are spins alone, and a site's is that within a sphere whose radius is about 0.4 of its atom's shortest bond.", "A label such as Ga1 counts that element's sites, in the structure's order.", "r²SCAN puts the magnetic metals Cr, Fe and Co too low in energy beside many of their compounds, so one that has been made can seem unstable, most of all where that element is among its competing phases.", "Plain r²SCAN's moments in the antiferromagnetic metals that we tested were about right where the measured ones are large, but 1 to 2 μB too high where those are about 2 μB or less. Plain r²SCAN also gives moments, small or large, to many metals that have no magnetic order."], "caution": "Some of these results are doubtful; see the notes after them.", "structure": {"cell": {"a": 8.168, "b": 10.494, "c": 4.155}, "sites": [["Mn", "2a", 0, 0, 0], ["Co", "4i", 0, 0.2449, 0], ["Ga", "4j", 0, 0.132, 0.5], ["Ga", "4j", 0, 0.3815, 0.5], ["Ga", "8p", 0.236, 0.3756, 0]], "relaxed_in": "r²SCAN", "starting_structure": "a calculated one from the Alexandria database"}, "values": {"magnetic_order": "antiferromagnetic", "kind_of_order_is_decided_in_this_method": false, "net_moment_μB_per_formula_unit": 0.0, "site_moments_μB": {"Mn": [2.91, -2.91], "Co": [0.73, -0.73], "Ga1": [0.05, -0.05], "Ga3": [0.03, -0.03]}, "list_of_orders": [{"order": "the ground state's order (spins opposed in none of the Mn–Mn pairs at 4.15 Å and half at 6.66 Å)", "energy_meV_per_magnetic_atom": -1.8}, {"order": "parallel spins", "energy_meV_per_magnetic_atom": 0}, {"order": "spins opposed in none of the Mn–Mn pairs at 4.15 Å and all at 6.66 Å", "energy_meV_per_magnetic_atom": 1.2}, {"order": "spins opposed in all of the Mn–Mn pairs at 4.15 Å and none at 6.66 Å", "energy_meV_per_magnetic_atom": 15.2}]}, "ground_state": {"method": "r²SCAN", "program": "dft", "energy_above_hull_meV_per_atom": 38}, "notes_on_the_results": {"notes": ["By their coarse meshes of k-points, the list's energies can be several meV off.", "The magnetic order is undecided, since the lowest states are too close to rank with confidence. One of them has a net moment of 3.5 μB per formula unit, and the values are for another. Spins are parallel out to 2.57 Å, and opposed in half of the Co–Co pairs at 4.09 Å and in none at 4.15 Å. The spins form (110) layers 1.6 to 3.3 Å apart, three up and three down.", "This is the lowest state found from 15 collinear starts. The list's distances and energies, per Mn or Co atom, are from rougher runs with fewer k-points, on the structure relaxed from parallel spins. With the two compared states relaxed and with the full k-points, this state lies 1.7 meV per Mn or Co atom below parallel spins. The list leaves out further states, from +25 up.", "In its magnetic order, a distortion shifts atoms by up to 0.02 Å, which is averaged out in the structure that is given."]}}